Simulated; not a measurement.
{"series": "H replaced by X (4.4 per nm², or 1 for each (1×1) cell of the unreconstructed face), on Ge(110), with one H on each top Ge atom", "what_changes": "the halogen X", "about": "These values are gathered from the members' own records, and the series may have further members that aren't given here. A pair of members is compared in the methods that have both. The methods disagree on it if two put it in opposite orders, each by more than any stated margin, and it's otherwise too close to tell if one is within that margin. Signs are counted likewise. A percentage is null where the mean size is within the margin. Agreement between methods doesn't show that they're right.", "quantities": [{"quantity": "the mean energy of H(surface) + HX(g) → X(surface) + H₂(g), in eV", "methods_and_checks": ["r²SCAN+rVV10, on the lowest structures that a search on learned potentials and DFT's relaxations found. A mean or a change counts from the starting surface. RPBE, rev-vdW-DF2 and HSE06 are single points on the r²SCAN+rVV10 structures and lattice, and of those only rev-vdW-DF2 has dispersion. The cell keeps the untreated lattice, so a modified layer can be strained. Energies have no zero-point, thermal or spin–orbit terms, and none is a barrier. Against measurements, r²SCAN+rVV10 overbound atoms on metals by a mean 12% of their bonds (28% for halogens), where RPBE erred by 5%, and its shifts of levels were off by 38%. Both missed our marks. No binding energy was checked on a semiconductor."], "members": [{"member": "F", "note": "The added atoms lie on the surface, and break none of its back bonds.", "r²SCAN+rVV10": -0.4, "RPBE": -0.3, "rev-vdW-DF2": -0.41, "HSE06": -0.19}, {"member": "Cl", "note": "The added atoms lie on the surface, and break none of its back bonds.", "r²SCAN+rVV10": -0.69, "RPBE": -0.41, "rev-vdW-DF2": -0.71, "HSE06": -0.45}, {"member": "Br", "note": "The added atoms lie on the surface, and break none of its back bonds.", "r²SCAN+rVV10": -0.86, "RPBE": -0.51, "rev-vdW-DF2": -0.86, "HSE06": -0.59}, {"member": "I", "note": "The added atoms lie on the surface, and break none of its back bonds.", "r²SCAN+rVV10": -0.92, "RPBE": -0.48, "rev-vdW-DF2": -0.91, "HSE06": -0.62}], "agreement": {"margin": 0.03, "all methods": {"on_each_member's_sign": {"agree": 4, "disagree": 0}, "on_each_pair's_order": {"agree": 5, "disagree": 0, "too_close_to_tell": 1}}, "RPBE against r²SCAN+rVV10": {"on_each_member's_sign": {"agree": 4, "disagree": 0}, "on_each_pair's_order": {"agree": 5, "disagree": 0, "too_close_to_tell": 1}, "mean_difference": 0.292, "mean_absolute_difference_as_percent_of_the_mean_size": 40.8, "mean_absolute_difference_in_changes_between_members_as_percent_of_their_mean_size": 63.0}, "rev-vdW-DF2 against r²SCAN+rVV10": {"on_each_member's_sign": {"agree": 4, "disagree": 0}, "on_each_pair's_order": {"agree": 6, "disagree": 0}, "mean_difference": -0.005, "mean_absolute_difference_as_percent_of_the_mean_size": 1.4, "mean_absolute_difference_in_changes_between_members_as_percent_of_their_mean_size": 5.8}, "HSE06 against r²SCAN+rVV10": {"on_each_member's_sign": {"agree": 4, "disagree": 0}, "on_each_pair's_order": {"agree": 5, "disagree": 0, "too_close_to_tell": 1}, "mean_difference": 0.255, "mean_absolute_difference_as_percent_of_the_mean_size": 35.5, "mean_absolute_difference_in_changes_between_members_as_percent_of_their_mean_size": 17.3}}}, {"quantity": "the rise of the vacuum level over the slab's inside, in eV", "methods_and_checks": ["r²SCAN+rVV10, on the lowest structures that a search on learned potentials and DFT's relaxations found. A mean or a change counts from the starting surface. RPBE, rev-vdW-DF2 and HSE06 are single points on the r²SCAN+rVV10 structures and lattice, and of those only rev-vdW-DF2 has dispersion. The cell keeps the untreated lattice, so a modified layer can be strained. Energies have no zero-point, thermal or spin–orbit terms, and none is a barrier. Against measurements, r²SCAN+rVV10 overbound atoms on metals by a mean 12% of their bonds (28% for halogens), where RPBE erred by 5%, and its shifts of levels were off by 38%. Both missed our marks. No binding energy was checked on a semiconductor."], "members": [{"member": "F", "r²SCAN+rVV10": 1.24, "RPBE": 1.16, "rev-vdW-DF2": 1.2, "HSE06": 1.28}, {"member": "Cl", "r²SCAN+rVV10": 1.16, "RPBE": 1.1, "rev-vdW-DF2": 1.11, "HSE06": 1.2}, {"member": "Br", "r²SCAN+rVV10": 1.04, "RPBE": 0.96, "rev-vdW-DF2": 0.97, "HSE06": 1.08}, {"member": "I", "r²SCAN+rVV10": 0.81, "RPBE": 0.74, "rev-vdW-DF2": 0.75, "HSE06": 0.85}], "agreement": {"margin": 0.03, "all methods": {"on_each_member's_sign": {"agree": 4, "disagree": 0}, "on_each_pair's_order": {"agree": 6, "disagree": 0}}, "RPBE against r²SCAN+rVV10": {"on_each_member's_sign": {"agree": 4, "disagree": 0}, "on_each_pair's_order": {"agree": 6, "disagree": 0}, "mean_difference": -0.0725, "mean_absolute_difference_as_percent_of_the_mean_size": 6.8, "mean_absolute_difference_in_changes_between_members_as_percent_of_their_mean_size": 5.0}, "rev-vdW-DF2 against r²SCAN+rVV10": {"on_each_member's_sign": {"agree": 4, "disagree": 0}, "on_each_pair's_order": {"agree": 6, "disagree": 0}, "mean_difference": -0.055, "mean_absolute_difference_as_percent_of_the_mean_size": 5.2, "mean_absolute_difference_in_changes_between_members_as_percent_of_their_mean_size": 7.1}, "HSE06 against r²SCAN+rVV10": {"on_each_member's_sign": {"agree": 4, "disagree": 0}, "on_each_pair's_order": {"agree": 6, "disagree": 0}, "mean_difference": 0.04, "mean_absolute_difference_as_percent_of_the_mean_size": 3.8, "mean_absolute_difference_in_changes_between_members_as_percent_of_their_mean_size": 0.0}}}, {"quantity": "the energy to take off GeX(g), in eV", "methods_and_checks": ["r²SCAN+rVV10. Each value is one local removal from the lowest structure that a search found, with ligands from within 5 Å. What stays behind was only relaxed, so a value is an upper bound, and can jump by several eV between members with the atom that was within reach and how well its hole heals. All the methods share those structures, so their agreement doesn't make such a jump a trend in etching. None has been checked against a measurement. RPBE, rev-vdW-DF2 and HSE06 are single points on the r²SCAN+rVV10 structures and lattice, and of those only rev-vdW-DF2 has dispersion. The cell keeps the untreated lattice, so a modified layer can be strained. Energies have no zero-point, thermal or spin–orbit terms, and none is a barrier."], "members": [{"member": "F", "note": "Bonds cut: 3 Ge–Ge, 1 Ge–H and 1 Ge–F. It had none of its 1 ligand, and took 1 from other atoms.", "r²SCAN+rVV10": 4.41, "RPBE": 3.11, "rev-vdW-DF2": 3.72, "HSE06": 4.05}, {"member": "Cl", "note": "Bonds cut: 3 Ge–Ge. It had 1 of its 1 ligand already. Its own record lists a doubt.", "r²SCAN+rVV10": 4.5, "RPBE": 2.79, "rev-vdW-DF2": 3.67, "HSE06": 4.12}, {"member": "Br", "note": "Bonds cut: 3 Ge–Ge. It had 1 of its 1 ligand already. Its own record lists a doubt.", "r²SCAN+rVV10": 4.46, "RPBE": 2.66, "rev-vdW-DF2": 3.61, "HSE06": 4.04}, {"member": "I", "note": "Bonds cut: 3 Ge–Ge. It had 1 of its 1 ligand already. Its own record lists a doubt.", "r²SCAN+rVV10": 4.31, "RPBE": 2.41, "rev-vdW-DF2": 3.48, "HSE06": 3.85}], "agreement": {"margin": 0.03, "all methods": {"on_each_member's_sign": {"agree": 4, "disagree": 0}, "on_each_pair's_order": {"agree": 4, "disagree": 2}}, "RPBE against r²SCAN+rVV10": {"on_each_member's_sign": {"agree": 4, "disagree": 0}, "on_each_pair's_order": {"agree": 4, "disagree": 2}, "mean_difference": -1.68, "mean_absolute_difference_as_percent_of_the_mean_size": 38.0, "mean_absolute_difference_in_changes_between_members_as_percent_of_their_mean_size": 304.8}, "rev-vdW-DF2 against r²SCAN+rVV10": {"on_each_member's_sign": {"agree": 4, "disagree": 0}, "on_each_pair's_order": {"agree": 4, "disagree": 2}, "mean_difference": -0.8, "mean_absolute_difference_as_percent_of_the_mean_size": 18.1, "mean_absolute_difference_in_changes_between_members_as_percent_of_their_mean_size": 77.4}, "HSE06 against r²SCAN+rVV10": {"on_each_member's_sign": {"agree": 4, "disagree": 0}, "on_each_pair's_order": {"agree": 5, "disagree": 0, "too_close_to_tell": 1}, "mean_difference": -0.405, "mean_absolute_difference_as_percent_of_the_mean_size": 9.2, "mean_absolute_difference_in_changes_between_members_as_percent_of_their_mean_size": 54.8}}}, {"quantity": "the energy to take off GeX₂(g), in eV", "methods_and_checks": ["r²SCAN+rVV10. Each value is one local removal from the lowest structure that a search found, with ligands from within 5 Å. What stays behind was only relaxed, so a value is an upper bound, and can jump by several eV between members with the atom that was within reach and how well its hole heals. All the methods share those structures, so their agreement doesn't make such a jump a trend in etching. None has been checked against a measurement. RPBE, rev-vdW-DF2 and HSE06 are single points on the r²SCAN+rVV10 structures and lattice, and of those only rev-vdW-DF2 has dispersion. The cell keeps the untreated lattice, so a modified layer can be strained. Energies have no zero-point, thermal or spin–orbit terms, and none is a barrier."], "members": [{"member": "F", "note": "Bonds cut: 1 Ge–F and 3 Ge–Ge. It had 1 of its 2 ligands, and took 1 from other atoms.", "r²SCAN+rVV10": 3.33, "RPBE": 1.77, "rev-vdW-DF2": 2.4, "HSE06": 2.92}, {"member": "Cl", "note": "Bonds cut: 3 Ge–Ge and 1 Ge–Cl. It had 1 of its 2 ligands, and took 1 from other atoms.", "r²SCAN+rVV10": 3.67, "RPBE": 1.62, "rev-vdW-DF2": 2.64, "HSE06": 3.05}, {"member": "Br", "note": "Bonds cut: 3 Ge–Ge and 1 Ge–Br. It had 1 of its 2 ligands, and took 1 from other atoms.", "r²SCAN+rVV10": 3.61, "RPBE": 1.4, "rev-vdW-DF2": 2.58, "HSE06": 2.91}, {"member": "I", "note": "Bonds cut: 3 Ge–Ge and 1 Ge–I. It had 1 of its 2 ligands, and took 1 from other atoms.", "r²SCAN+rVV10": 3.42, "RPBE": 1.03, "rev-vdW-DF2": 2.42, "HSE06": 2.63}], "agreement": {"margin": 0.03, "all methods": {"on_each_member's_sign": {"agree": 4, "disagree": 0}, "on_each_pair's_order": {"agree": 3, "disagree": 3}}, "RPBE against r²SCAN+rVV10": {"on_each_member's_sign": {"agree": 4, "disagree": 0}, "on_each_pair's_order": {"agree": 3, "disagree": 3}, "mean_difference": -2.05, "mean_absolute_difference_as_percent_of_the_mean_size": 58.5, "mean_absolute_difference_in_changes_between_members_as_percent_of_their_mean_size": 219.0}, "rev-vdW-DF2 against r²SCAN+rVV10": {"on_each_member's_sign": {"agree": 4, "disagree": 0}, "on_each_pair's_order": {"agree": 5, "disagree": 0, "too_close_to_tell": 1}, "mean_difference": -0.997, "mean_absolute_difference_as_percent_of_the_mean_size": 28.4, "mean_absolute_difference_in_changes_between_members_as_percent_of_their_mean_size": 27.3}, "HSE06 against r²SCAN+rVV10": {"on_each_member's_sign": {"agree": 4, "disagree": 0}, "on_each_pair's_order": {"agree": 4, "disagree": 1, "too_close_to_tell": 1}, "mean_difference": -0.63, "mean_absolute_difference_as_percent_of_the_mean_size": 18.0, "mean_absolute_difference_in_changes_between_members_as_percent_of_their_mean_size": 100.8}}}, {"quantity": "the energy to take off GeX₄(g), in eV", "methods_and_checks": ["r²SCAN+rVV10. Each value is one local removal from the lowest structure that a search found, with ligands from within 5 Å. What stays behind was only relaxed, so a value is an upper bound, and can jump by several eV between members with the atom that was within reach and how well its hole heals. All the methods share those structures, so their agreement doesn't make such a jump a trend in etching. None has been checked against a measurement. RPBE, rev-vdW-DF2 and HSE06 are single points on the r²SCAN+rVV10 structures and lattice, and of those only rev-vdW-DF2 has dispersion. The cell keeps the untreated lattice, so a modified layer can be strained. Energies have no zero-point, thermal or spin–orbit terms, and none is a barrier."], "members": [{"member": "F", "note": "Bonds cut: 4 Ge–F, 3 Ge–Ge and 1 Ge–H. It had none of its 4 ligands, and took 4 from other atoms.", "r²SCAN+rVV10": 4.79, "RPBE": 3.06, "rev-vdW-DF2": 3.8, "HSE06": 4.34}, {"member": "Cl", "note": "Bonds cut: 3 Ge–Ge, 1 Ge–H and 4 Ge–Cl. It had none of its 4 ligands, and took 4 from other atoms.", "r²SCAN+rVV10": 5.49, "RPBE": 2.94, "rev-vdW-DF2": 4.38, "HSE06": 4.77}, {"member": "Br", "note": "Bonds cut: 4 Ge–Br, 3 Ge–Ge and 1 Ge–H. It had none of its 4 ligands, and took 4 from other atoms.", "r²SCAN+rVV10": 5.8, "RPBE": 2.82, "rev-vdW-DF2": 4.54, "HSE06": 4.86}, {"member": "I", "note": "Bonds cut: 3 Ge–I and 3 Ge–Ge. It had 1 of its 4 ligands, and took 3 from other atoms.", "r²SCAN+rVV10": 5.05, "RPBE": 1.88, "rev-vdW-DF2": 3.89, "HSE06": 3.97}], "agreement": {"margin": 0.03, "all methods": {"on_each_member's_sign": {"agree": 4, "disagree": 0}, "on_each_pair's_order": {"agree": 2, "disagree": 4}}, "RPBE against r²SCAN+rVV10": {"on_each_member's_sign": {"agree": 4, "disagree": 0}, "on_each_pair's_order": {"agree": 2, "disagree": 4}, "mean_difference": -2.61, "mean_absolute_difference_as_percent_of_the_mean_size": 49.4, "mean_absolute_difference_in_changes_between_members_as_percent_of_their_mean_size": 136.9}, "rev-vdW-DF2 against r²SCAN+rVV10": {"on_each_member's_sign": {"agree": 4, "disagree": 0}, "on_each_pair's_order": {"agree": 6, "disagree": 0}, "mean_difference": -1.13, "mean_absolute_difference_as_percent_of_the_mean_size": 21.4, "mean_absolute_difference_in_changes_between_members_as_percent_of_their_mean_size": 24.8}, "HSE06 against r²SCAN+rVV10": {"on_each_member's_sign": {"agree": 4, "disagree": 0}, "on_each_pair's_order": {"agree": 5, "disagree": 1}, "mean_difference": -0.797, "mean_absolute_difference_as_percent_of_the_mean_size": 15.1, "mean_absolute_difference_in_changes_between_members_as_percent_of_their_mean_size": 60.8}}}]}